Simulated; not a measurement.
{"formula": "Tl2CdSnTe4", "space_group": "I-42m", "property": "surface energy and band edges", "of": {"face": "(1 1 0)", "termination": "half a plane of Tl, with Te at 0.83 Å beneath it as cut"}, "method": {"name": "r²SCAN+rVV10 on a slab, with HSE06 for the band edges that are marked so", "program": "dft", "known_error": "In our tests on ten faces, ionisation energies were on average 0.4 eV off in HSE06 and 0.8 in r²SCAN, and up to 1.1 and 1.7 too low (MgO), and seven faces' affinities 0.3 and 0.4 eV off on average, and up to 0.9 and 1.2; the surface energy is untested."}, "notes": ["The cut leaves half of one plane on each side, and a face that ends in a whole plane can have very different values.", "The slab is bare and stoichiometric. A learned potential (PET-OMat) chose its cut and starting positions, from which r²SCAN+rVV10 relaxed it, with its middle held. A reconstruction may have been missed.", "The remaining notes are on the crystal's structure and ground state.", "Without spin–orbit coupling, a narrow gap in r²SCAN+rVV10 of a compound of Sb, Te, Hg or Tl can be too wide as well as too narrow."], "values": {"surface_energy_J_per_m2": 0.32, "ionisation_energy_eV": 4.36, "electron_affinity_eV": 3.83, "ionisation_energy_hse06_eV": 4.4, "electron_affinity_hse06_eV": 3.64, "gap_at_face_eV": 0.53, "tensile_surface_stress_averaged_over_directions_N_per_m": 0.1, "outer_atoms_move_out_from_slab_middle_A": {"Tl": -0.38}}, "structure": {"cell": {"a": 8.507, "c": 7.221}, "sites": [["Tl", "4c", 0, 0.5, 0], ["Cd", "2a", 0, 0, 0], ["Sn", "2b", 0, 0, 0.5], ["Te", "8i", 0.1807, 0.1807, 0.2595]], "relaxed_in": "r²SCAN+rVV10", "starting_structure": "a measured one from the Crystallography Open Database", "slab": {"atoms": 32, "thickness_A": 24.1, "surface_cell": {"a": 7.02, "b": 7.02, "gamma": 118.1}}}, "ground_state": {"method": "r²SCAN+rVV10", "program": "dft", "energy_above_hull_meV_per_atom": 0, "magnetic_order": "none"}, "notes_on_the_results": {"notes": ["The cut breaks 18.4 Tl–Te (3.57 to 3.64 Å) bonds per nm², besides 4.6 Tl–Tl (3.61 Å) contacts, for the two new faces together.", "The values leave out spin–orbit coupling, which takes the crystal's gap from 0.53 to 0.46 eV, and can move both band edges."]}, "run_times": {"this_property": ["The learned potential PET-OMat, first guess at the structure, which DFT may not use (8 atoms): 10 s on 4 vCPUs (AMD EPYC).", "The learned potential PET-OMat, screening and relaxations of candidate slabs, 4 runs (at most 128 atoms): from 41 s (1 face) to 3.3 min (12 faces) on 16 vCPUs (Intel Xeon), summing to 6.8 min.", "r²SCAN+rVV10 relaxation in a fixed cell, 3 runs (cell with vacuum): from 43 s (24 atoms, 12 k-points, 5 steps) to 3.8 min (40 atoms, 12 k-points, 4 steps) on 4 vCPUs, summing to 7.9 min.", "r²SCAN+rVV10 relaxation in a fixed cell (32 atoms, 16 k-points, cell with vacuum, 4 steps): 6 s on one H100 GPU.", "r²SCAN+rVV10 single point, 11 runs: from 10 s (8 atoms, 128 k-points) to 3.9 min (40 atoms, 16 k-points, cell with vacuum) on 4 vCPUs, summing to 18 min.", "r²SCAN+rVV10 single point, 7 runs: from 17 s (24 atoms, 9 k-points, cell with vacuum) to 5.8 min (48 atoms, 40 k-points, cell with vacuum) on 16 vCPUs, summing to 17 min.", "r²SCAN+rVV10 single point with band energies (40 atoms, 16 k-points, bands at 16 k-points, cell with vacuum): 83 s on 16 vCPUs (Intel Xeon).", "r²SCAN+rVV10 single point with band energies, 2 runs: 12 s (8 atoms, 4×4×4 k-mesh, bands at 1 k-point) and 3.5 min (32 atoms, 16 k-points, bands at 20 k-points, cell with vacuum) on 4 vCPUs (Intel Xeon).", "HSE06 single point with band energies (8 atoms, 4×4×4 k-mesh, bands at 5 k-points): 63 s on 16 vCPUs (AMD EPYC).", "HSE06 single point, 2 runs (24 atoms, cell with vacuum): 81 s (6 k-points) and 2.0 min (9 k-points) on 16 vCPUs (Intel Xeon).", "Together these used 9.9 vCPU-hours and 6 s of an H100.", "These runs were for 5 cuts of its faces together."]}}